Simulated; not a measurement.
{"formula": "C22H10Cl4N2", "space_group": "P-1", "property": "relaxed structure and formation energy", "method": {"name": "r²SCAN+rVV10", "program": "dft", "known_error": "On molecular and organic crystals with hydrogen in our tests, none with a Hubbard U, it put 14 formation energies 0.1 eV per atom below their measured enthalpies, and made volumes 5% too small, on average. Its competing phases and elements may have used any of our builds. Put on one zero, their energies agreed within 0.13 meV per atom in nine of ten, but about one magnetic run in fifty ended in another state."}, "notes": ["The hull is built from a list of measured and predicted phases of these elements, in the same method. Most of those were relaxed by a learned potential and then loosely by DFT, which in a few left the potential's cell as it was.", "The formation energy leaves out zero-point energy, which matters with so much hydrogen.", "The cohesive energy is relative to free atoms, and not to free molecules.", "An organic compound can lie far above the hull and still keep, since its bonds change only over high barriers.", "The groups are judged by their atoms' distances, and leave out bonds to metals.", "A label such as C1 counts that element's sites, in the structure's order.", "The formation energy is relative to graphite, H₂ molecules, N₂ molecules and Cl₂ molecules.", "Our list of phases has no other structure of this formula, so none was compared."], "caution": "Some of these results are doubtful; see the notes after them.", "values": {"formation_energy_eV_per_atom": 0.056, "energy_above_hull_meV_per_atom": 347, "cohesive_energy_eV_per_atom": 5.41, "band_gap_eV": 1.47, "gap_is_direct": false, "least_direct_gap_eV": 1.48, "density_g_per_cm3": 1.62, "volume_Å3_per_atom": 11.98, "magnetic_order": "none", "covalent_groups_of_non_metals_per_formula_unit": {"C14H10": 1, "C8Cl4N2": 1}, "dimensions_of_bonding": 0, "is_polar": false, "nearest_neighbours_Å": {"C–H": 1.08, "C–N": 1.16, "C–C": 1.37, "C–Cl": 1.7}, "neighbours": {"C1, C4 and C9": "3 C at 1.40 to 1.44 Å", "C2, C3, C5, C6 and C7": "1 H at 1.08 to 1.09 Å and 2 C at 1.37 to 1.42 Å (C–C–C 120 to 121°)", "C8": "1 N at 1.16 Å and 1 C at 1.42 Å (N–C–C 180°)", "C10 and C11": "2 C at 1.39 to 1.41 Å (119 to 121° apart) and 1 Cl at 1.70 to 1.71 Å", "H1, H2, H3, H4 and H5": "1 C at 1.08 to 1.09 Å", "N": "1 C at 1.16 Å", "Cl1 and Cl2": "1 C at 1.70 to 1.71 Å"}, "lowest_mixture_of_other_formulas": [{"formula": "C", "share_of_atoms": 0.579}, {"formula": "NH4(HCl)3Cl", "space_group": "R3c", "share_of_atoms": 0.21, "formation_energy_eV_per_atom": -0.674, "structure_is_by_analogy": true}, {"formula": "NH4Cl", "space_group": "P-43m", "share_of_atoms": 0.21, "formation_energy_eV_per_atom": -0.706, "structure_is_from": "the Materials Project"}], "energy_above_that_mixture_meV_per_atom": 347}, "measured": ["Measured at 174 K: a = 7.294 Å, b = 8.762 Å, c = 8.891 Å, α = 64.87°, β = 70.10° and γ = 73.79° (Britton, Acta Crystallographica E, 2005; COD 2205848). The relaxed volume is 4.7% smaller. In the measured cell, the relaxed fractional coordinates put every atom but H within 0.08 Å of its measured place, and every H within 0.24 Å. A measured place of H is often rough, above all where it was found with X-rays, which hardly see H and put it too near the atom that it is bonded to.", "Measured: volume 12.57 Å³/atom (174 K, diffraction)."], "structure": {"cell": {"a": 7.146, "b": 8.536, "c": 8.716, "alpha": 66.1, "beta": 70.74, "gamma": 75.93}, "sites": [["C", "2i", -0.0023, 0.4512, 0.1759], ["C", "2i", -0.0027, 0.3963, 0.3529], ["C", "2i", 0.0845, 0.383, 0.9117], ["C", "2i", 0.0845, 0.3315, 0.0857], ["C", "2i", 0.0825, 0.2346, 0.4356], ["C", "2i", 0.1713, 0.1645, 0.1757], ["C", "2i", 0.1724, 0.1182, 0.3452], ["C", "2i", 0.3342, 0.8467, 0.8654], ["C", "2i", 0.4167, 0.6716, 0.9331], ["C", "2i", 0.4289, 0.5992, 0.1063], ["C", "2i", 0.4884, 0.5716, 0.8262], ["H", "2i", 0.0748, 0.5142, 0.5789], ["H", "2i", 0.0841, 0.1934, 0.5704], ["H", "2i", 0.1498, 0.292, 0.844], ["H", "2i", 0.2374, 0.076, 0.1056], ["H", "2i", 0.2415, 0.9916, 0.4131], ["N", "2i", 0.2683, 0.9897, 0.81], ["Cl", "2i", 0.3414, 0.724, 0.2326], ["Cl", "2i", 0.4743, 0.6612, 0.6158]], "relaxed_in": "r²SCAN+rVV10", "before_relaxation": {"source": "a measured one from the Crystallography Open Database", "space_group": "P-1", "cell": {"a": 7.294, "b": 8.762, "c": 8.891, "alpha": 64.87, "beta": 70.1, "gamma": 73.79}, "sites": [["C", "2i", 0.0005, 0.4517, 0.1737], ["C", "2i", 0.0033, 0.3975, 0.3482], ["C", "2i", 0.0817, 0.3828, 0.9165], ["C", "2i", 0.0839, 0.3329, 0.0871], ["C", "2i", 0.0875, 0.2355, 0.432], ["C", "2i", 0.1702, 0.1643, 0.1819], ["C", "2i", 0.1726, 0.1199, 0.3465], ["C", "2i", 0.3316, 0.8486, 0.8662], ["C", "2i", 0.4167, 0.6703, 0.9342], ["C", "2i", 0.4315, 0.5967, 0.104], ["C", "2i", 0.4851, 0.5739, 0.8291], ["H", "2i", 0.052, 0.519, 0.596], ["H", "2i", 0.086, 0.21, 0.542], ["H", "2i", 0.131, 0.305, 0.864], ["H", "2i", 0.216, 0.087, 0.122], ["H", "2i", 0.228, 0.999, 0.415], ["N", "2i", 0.265, 0.9885, 0.813], ["Cl", "2i", 0.3471, 0.7186, 0.2294], ["Cl", "2i", 0.4667, 0.6662, 0.6209]]}}, "notes_on_the_results": {"notes": ["DFT reaches this structure both by itself and after a learned potential has taken the relaxation's first steps. No distortion of lower symmetry was looked for, except any that an order of spins or orbitals brings, so the crystal may be unstable against one.", "The strongest bonds, judged by their lengths, form separate C₁₄H₁₀ and C₈N₂Cl₄ groups, and the shortest contact between those is H–H at 2.11 Å. That joins two of one kind of part, and not parts of different kinds. Between atoms other than H it is C–C at 3.26 Å.", "No moments survive from a start with parallel spins.", "The band gap is indirect, from the zone-boundary point k = (0, 0.5, 0.5) to Γ. The least direct gap lies at Γ. Here k is in the reciprocal axes of the conventional cell.", "In our tests on crystals of molecules, so narrow a gap in r²SCAN+rVV10 was typically 25 to 40% narrower than HSE06's, which may itself be too narrow."]}, "run_times": {"relaxation_and_ground_state": ["The learned potential PET-MAD, first guess at the structure, which DFT may not use (38 atoms): 33 s on 4 vCPUs (AMD EPYC).", "r²SCAN+rVV10 single point, 2 runs (38 atoms, spin-polarised): 12 s (3×3×3 k-mesh) and 13 s (24 k-points) on 16 vCPUs (AMD EPYC).", "r²SCAN+rVV10 relaxation, 5 runs (38 atoms): from 11 s (24 k-points, 2 steps) to 32 s (3×3×3 k-mesh, 14 steps) on 16 vCPUs (AMD EPYC), summing to 87 s.", "r²SCAN+rVV10 single point with band energies, 2 runs (38 atoms, 24 k-points): 12 s (bands at 29 k-points) and 20 s (bands at 124 k-points) on 16 vCPUs (AMD EPYC).", "Together these used 41 vCPU-minutes."]}}